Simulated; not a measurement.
{"formula": "K7BaY2B15O30", "space_group": "R32", "property": "relaxed structure and formation energy", "method": {"name": "r²SCAN", "program": "dft", "known_error": "On oxides and halides in our tests, it missed measured formation enthalpies by 0.07 eV per atom and volumes by 1% on average. Its competing phases and elements may have used any of our builds. Put on one zero, their energies agreed within 0.13 meV per atom in nine of ten, but about one magnetic run in fifty ended in another state."}, "notes": ["A learned potential took the relaxation's first steps, and DFT finished it. No distortion of lower symmetry was looked for, except any that an order of spins or orbitals brings, so the crystal may be unstable against one.", "The hull is built from a list of measured and predicted phases of these elements, in the same method. Most of those were relaxed by a learned potential and then loosely by DFT, which in a few left the potential's cell as it was.", "In our tests the cohesive energies of 22 transition metals missed by 0.4 eV per atom on average, and a compound carries its elements' errors in proportion.", "A label such as K1 counts that element's sites, in the structure's order.", "Our list of phases has no other structure of this formula, so none was compared.", "The gap in r²SCAN is typically 20 to 30% too narrow, by our tests."], "values": {"formation_energy_eV_per_atom": -2.735, "energy_above_hull_meV_per_atom": 4, "cohesive_energy_eV_per_atom": 6.27, "band_gap_eV": 5.02, "gap_is_direct": false, "least_direct_gap_eV": 5.04, "density_g_per_cm3": 2.64, "volume_Å3_per_atom": 14.07, "magnetic_order": "none", "dimensions_of_bonding": 3, "is_polar": false, "nearest_neighbours_Å": {"B–O": 1.33, "Y–O": 2.22, "Ba–O": 2.69, "K–O": 2.7}, "neighbours": {"K1": "6 O at 2.70 Å", "K2": "8 O (6 at 2.79 to 2.88 and 2 at 3.50 Å) [2 more O at 3.71 Å]", "K3": "8 O at 2.80 to 3.20 Å [4 more O at 3.78 to 3.84 Å]", "Ba": "6 O at 2.69 Å", "Y": "6 O (3 at 2.22 and 3 at 2.33 Å)", "B1": "4 O at 1.47 Å", "B2 and B3": "3 O at 1.33 to 1.41 Å", "O1 and O3": "2 B at 1.38 to 1.47 Å (124 to 125° apart) and 2 K at 2.70 to 2.96 Å", "O2": "2 B at 1.40 and 1.41 Å (122° apart) and 2 K at 3.20 and 3.50 Å", "O4": "1 B at 1.34 Å, 1 Y at 2.33 Å, 1 Ba at 2.69 Å and 1 K at 2.79 Å", "O5": "1 B at 1.33 Å, 1 Y at 2.22 Å and 2 K at 2.84 and 2.88 Å"}, "shortest_distances_of_other_pairs_Å": {"K–B": 3.27, "Ba–Y": 3.67, "K–Y": 3.9}, "lowest_mixture_of_other_formulas": [{"formula": "K2B4O7", "space_group": "P-1", "share_of_atoms": 0.709, "formation_energy_eV_per_atom": -2.569, "structure_is_from": "the Materials Project"}, {"formula": "KBaY(BO3)2", "space_group": "R3m", "share_of_atoms": 0.2, "formation_energy_eV_per_atom": -3.051, "structure_is_from": "the Materials Project"}, {"formula": "YBO3", "space_group": "Cmcm", "share_of_atoms": 0.091, "formation_energy_eV_per_atom": -3.377, "structure_is_from": "the Materials Project"}], "energy_above_that_mixture_meV_per_atom": 4}, "measured": ["Measured at an unlisted temperature: a = 12.988 Å and c = 15.718 Å (Mutailipu et al., Journal of the American Chemical Society, 2017; COD 4126821). The relaxed volume is 1.1% larger. In the measured cell, the relaxed fractional coordinates put every atom within 0.10 Å of its measured place.", "Measured: volume 13.92 Å³/atom (296 K, diffraction)."], "structure": {"cell": {"a": 13.005, "c": 15.849}, "sites": [["K", "3a", 0, 0, 0], ["K", "9d", 0.4888, 0, 0], ["K", "9e", 0.4656, 0, 0.5], ["Ba", "3b", 0, 0, 0.5], ["Y", "6c", 0, 0, 0.2685], ["B", "9d", 0.7484, 0, 0], ["B", "18f", 0.0795, 0.544, 0.2874], ["B", "18f", 0.1006, 0.8711, 0.1297], ["O", "18f", 0.005, 0.8167, 0.0756], ["O", "18f", 0.0082, 0.4746, 0.2203], ["O", "18f", 0.0364, 0.5974, 0.3406], ["O", "18f", 0.0367, 0.1455, 0.6314], ["O", "18f", 0.0639, 0.1671, 0.1955]], "relaxed_in": "r²SCAN", "before_relaxation": {"source": "a measured one from the Crystallography Open Database", "space_group": "R32", "cell": {"a": 12.988, "c": 15.718}, "sites": [["K", "3a", 0, 0, 0], ["K", "9d", 0.4861, 0, 0], ["K", "9e", 0.4622, 0, 0.5], ["Ba", "3b", 0, 0, 0.5], ["Y", "6c", 0, 0, 0.27], ["B", "9d", 0.7471, 0, 0], ["B", "18f", 0.0798, 0.5448, 0.2861], ["B", "18f", 0.0989, 0.8701, 0.1302], ["O", "18f", 0.0043, 0.8158, 0.076], ["O", "18f", 0.0091, 0.4799, 0.2162], ["O", "18f", 0.0374, 0.5982, 0.3404], ["O", "18f", 0.038, 0.1464, 0.6314], ["O", "18f", 0.0654, 0.1674, 0.196]]}}, "notes_on_the_results": {"notes": ["Through its 6 O, Ba shares faces with 2 Y, and corners with 6 B. Through its 6 O, Y shares a face with 1 Ba, and corners with 6 B. Through its 4 O, B1 shares corners with 4 B (B–O–B 124 to 125°). Through its 3 O, B2 shares corners with 1 Ba, 1 Y and 2 B (B–O–B 122 to 124°). Through its 3 O, B3 shares corners with 1 Y and 2 B (B–O–B 122 to 125°). That count leaves out K.", "The formation energy is relative to bcc K, bcc Ba, hcp Y (ferromagnetic in r²SCAN, unlike the real metal; the moments lower that metal by about 40 meV per Y atom), α-rhombohedral B and O₂ molecules.", "The relaxed crystal is itself among the listed phases, and the Materials Project or the COD lists a sample in its space group.", "No moments survive from a start with parallel spins.", "The band gap is indirect, from the zone-boundary point k = (0.5, 0, 0.5) to Γ. The least direct gap lies at Γ. Here k is in the reciprocal axes of the conventional cell."]}, "run_times": {"relaxation_and_ground_state": ["The learned potential PET-MAD, first guess at the structure, which DFT may not use (55 atoms): 28 s on 4 vCPUs (AMD EPYC).", "r²SCAN single point, 2 runs (55 atoms): 18 s (54 k-points) and 25 s (3×3×3 k-mesh, spin-polarised) on 16 vCPUs (AMD EPYC).", "r²SCAN relaxation (55 atoms, 3×3×3 k-mesh, 6 steps): 22 s on 16 vCPUs (AMD EPYC).", "r²SCAN single point with band energies, 2 runs (55 atoms, 3×3×3 k-mesh): 30 s (bands at 28 k-points) and 33 s (bands at 27 k-points) on 16 vCPUs (AMD EPYC).", "Together these used 36 vCPU-minutes."]}}